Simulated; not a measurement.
{"formula": "PbTa2V2O11", "space_group": "R-3m", "property": "relaxed structure and formation energy", "method": {"name": "r²SCAN", "program": "dft", "known_error": "On oxides and halides in our tests, it missed measured formation enthalpies by 0.07 eV per atom and volumes by 1% on average. Its competing phases and elements may have used any of our builds. Put on one zero, their energies agreed within 0.13 meV per atom in nine of ten, but about one magnetic run in fifty ended in another state."}, "notes": ["The values with spin–orbit coupling rest on a further run, with no atom moved. All the others leave it out. In our tests on four compounds of Pb, formation energies lay 0.12 eV per atom below measured enthalpies on average without the coupling, and 0.03 below with it.", "The hull is built from a list of measured and predicted phases of these elements, in the same method. Most of those were relaxed by a learned potential and then loosely by DFT, which in a few left the potential's cell as it was.", "In our tests the cohesive energies of 22 transition metals missed by 0.4 eV per atom on average, and a compound carries its elements' errors in proportion.", "Without spin–orbit coupling, which lowers free atoms of Tl, Pb, Bi and Po, the cohesive energy is too high.", "A label such as O1 counts that element's sites, in the structure's order.", "The formation energy is relative to fcc Pb, bcc Ta, bcc V and O₂ molecules.", "Our list of phases has no other structure of this formula, so none was compared.", "In our tests on thirteen oxides of pentavalent V, the gap in r²SCAN was from 13% narrower than the measured one to 30% wider, and more often wider.", "With spin–orbit coupling a gap in r²SCAN is usually too narrow, so it needn't be nearer the real one than the gap without."], "caution": "Some of these results are doubtful; see the notes after them.", "structure": {"cell": {"a": 5.558, "c": 27.06}, "sites": [["Pb", "3a", 0, 0, 0], ["Ta", "6c", 0, 0, 0.1292], ["V", "6c", 0, 0, 0.3933], ["O", "6c", 0, 0, 0.3331], ["O", "9d", 0.5, 0, 0.5], ["O", "18h", 0.1609, 0.8391, 0.0793]], "relaxed_in": "r²SCAN", "before_relaxation": {"source": "a calculated one from the Open Quantum Materials Database", "space_group": "R-3m", "cell": {"a": 5.551, "c": 27.111}, "sites": [["Pb", "3a", 0, 0, 0], ["Ta", "6c", 0, 0, 0.1287], ["V", "6c", 0, 0, 0.3916], ["O", "6c", 0, 0, 0.3303], ["O", "9d", 0.5, 0, 0.5], ["O", "18h", 0.1601, 0.8399, 0.0785]]}}, "values": {"formation_energy_eV_per_atom": -2.663, "energy_above_hull_meV_per_atom": 12, "cohesive_energy_eV_per_atom": 6.37, "band_gap_eV": 3.1, "gap_is_direct": true, "least_direct_gap_eV": 3.1, "density_g_per_cm3": 5.83, "volume_Å3_per_atom": 15.08, "magnetic_order": "none", "formation_energy_with_spin_orbit_eV_per_atom": -2.637, "band_gap_with_spin_orbit_eV": 2.99, "least_direct_gap_with_spin_orbit_eV": 2.99, "dimensions_of_bonding": 3, "is_polar": false, "nearest_neighbours_Å": {"V–O": 1.63, "Ta–O": 1.9, "Pb–O": 2.65}, "neighbours": {"Pb": "6 O at 2.65 Å", "Ta": "6 O (3 at 1.90 and 3 at 2.05 Å) [TaO₆ octahedron, angles 82 to 94°]", "V": "4 O (1 at 1.63 and 3 at 1.74 Å) [VO₄ tetrahedron]", "O1": "1 V at 1.63 Å", "O2": "2 Ta at 1.90 Å (180° apart)", "O3": "1 V at 1.74 Å, 1 Ta at 2.05 Å (V–O–Ta 156°) and 1 Pb at 2.65 Å"}, "shortest_distances_of_other_pairs_Å": {"Pb–Ta": 3.5, "Pb–V": 3.6, "Ta–V": 3.72, "Ta–Ta": 3.8}, "lowest_mixture_of_other_formulas": [{"formula": "TaVO5", "space_group": "Pnma", "share_of_atoms": 0.583, "formation_energy_eV_per_atom": -2.834, "structure_is_from": "the Materials Project"}, {"formula": "Pb2V2O7", "space_group": "P2_1/c", "share_of_atoms": 0.229, "formation_energy_eV_per_atom": -2.194, "structure_is_from": "the Materials Project"}, {"formula": "PbTa2O6", "space_group": "R-3m", "share_of_atoms": 0.188, "formation_energy_eV_per_atom": -2.769, "structure_is_by_analogy": true}], "energy_above_that_mixture_meV_per_atom": 12}, "measured": ["Measured on PbTa2V2O11 (Cm): band gap 2.24 eV (powder, UV-vis diffuse reflectance)."], "notes_on_the_results": {"notes": ["A learned potential took the relaxation's first steps, and DFT finished it. Its relaxation looked for no distortion of lower symmetry, except any that an order of spins or orbitals brings. A separate calculation of its harmonic phonons, in the same method, gave an imaginary mode. That may mean that the crystal would distort at 0 K. These values are for the structure as given.", "Through its 6 O, Pb shares faces with 2 Ta, and corners with 6 V. Through its 6 O, Ta shares a face with 1 Pb, and corners with 3 Ta (Ta–O–Ta 180°) and 3 V. Through its 4 O, V shares corners with 3 Pb and 3 Ta.", "No moments survive from a start with parallel spins.", "The band gap is direct, at Γ. The valence bands are as high at the zone-boundary point k = (0, 0, 1.5), to within 0.01 eV. Here k is in the reciprocal axes of the conventional cell."]}, "run_times": {"relaxation_and_ground_state": ["r²SCAN single point, 3 runs (16 atoms): from 9 s (32 k-points, spin-polarised) to 13 s (196 k-points) on 4 vCPUs (AMD EPYC), summing to 31 s.", "r²SCAN relaxation (16 atoms, 32 k-points, 6 steps): 11 s on 4 vCPUs (AMD EPYC).", "r²SCAN single point with band energies, 2 runs (16 atoms, 32 k-points): 8 s (bands at 6 k-points) and 15 s (bands at 35 k-points) on 4 vCPUs (AMD EPYC).", "r²SCAN+SOC single point with band energies, 2 runs (16 atoms, 36 k-points): 9 s (bands at 9 k-points) and 11 s (with a search for the band edges over many further k-points) on 16 vCPUs (AMD EPYC).", "Together these used 9.7 vCPU-minutes."]}}